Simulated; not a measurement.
{"formula": "PdTi4S8", "space_group": "F-43m", "property": "electric field gradients and quadrupole couplings", "method": {"name": "r²SCAN", "program": "dft", "known_error": "In our tests on 74 crystals, 83 quadrupole couplings of various elements lay typically 10% from the measured ones, and within 25% four times in five, though small ones can be far off."}, "notes": ["The gradients are for atoms at rest. Vzz is the tensor's principal value of largest size. A coupling is the size of eQVzz/h, for the isotope's tabulated quadrupole moment Q (Stone, IAEA, INDC(NDS)-0833, 2021). A site's number counts its element's sites in the structure's order."], "caution": "Some of these results are doubtful; see the notes after them.", "values": {"sites": {"Pd": {"Vzz_1e21_V_per_m2": 0.0}, "Ti": {"Vzz_1e21_V_per_m2": 0.33, "asymmetry": 0.0, "Vzz_axis": "along ⟨111⟩", "isotope": "49Ti", "quadrupole_coupling_size_MHz": 1.98, "highest_NQR_line_MHz": 0.425}, "S1": {"Vzz_1e21_V_per_m2": 2.36, "asymmetry": 0.0, "isotope": "33S", "quadrupole_coupling_size_MHz": 3.96, "highest_NQR_line_MHz": 1.98}, "S2": {"Vzz_1e21_V_per_m2": -1.49, "asymmetry": 0.0, "isotope": "33S", "quadrupole_coupling_size_MHz": 2.49, "highest_NQR_line_MHz": 1.25}}}, "structure": {"cell": {"a": 10.016}, "sites": [["Pd", "4a", 0, 0, 0], ["Ti", "16e", 0.3771, 0.3771, 0.3771], ["S", "16e", 0.1333, 0.1333, 0.1333], ["S", "16e", 0.6198, 0.6198, 0.6198]], "relaxed_in": "r²SCAN", "starting_structure": "a calculated one from the Alexandria database"}, "ground_state": {"method": "r²SCAN", "program": "dft", "energy_above_hull_meV_per_atom": 39, "magnetic_order": "none"}, "notes_on_the_results": {"notes": ["Among the atoms of Ti, Vzz lies along 4 different directions.", "At S1 and S2, a coarser mesh of k-points may change the gradient by up to a quarter, or by 0.04 × 10²¹ V/m² where it is small.", "The remaining notes are on the crystal's structure and ground state.", "The crystal lies 39 meV per atom above another structure of this formula, one built by analogy with a form of NiTi₄S₈, in space group C2/m.", "The ground state's bands, in r²SCAN, touch or overlap only slightly, and that functional can close a real gap."]}, "run_times": {"this_property": ["r²SCAN single point with electric field gradients, 2 runs (13 atoms): 16 s (7×7×7 k-mesh) and 27 s (9×9×9 k-mesh) on 4 vCPUs (Intel Xeon)."]}}